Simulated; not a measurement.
{"formula": "LaGaTiO5", "space_group": "C2/c", "property": "elastic stiffness", "method": {"name": "r²SCAN, from the stresses under small strains with the atoms relaxed, at 0 K", "program": "dft", "known_error": "In our tests of r²SCAN on semiconductors and insulators without moments, the bulk modulus was typically 6% from the measured one (167 crystals), and the shear modulus 4%, mostly too high (57)."}, "notes": ["The remaining notes are on the crystal's structure and ground state.", "In a wide-gap oxide of Ti, V, Nb, Ta, Mo or W, the gap in r²SCAN is typically 0 to 15% below the measured edge of absorption, by our tests."], "caution": "Some of these results are doubtful; see the notes after them.", "structure": {"cell": {"a": 6.709, "b": 9.115, "c": 7.216, "beta": 112.3}, "sites": [["La", "4e", 0, 0.3304, 0.25], ["Ga", "4e", 0, 0.6842, 0.25], ["Ti", "4a", 0, 0, 0], ["O", "4e", 0, 0.0655, 0.25], ["O", "8f", 0.1034, 0.2029, 0.5965], ["O", "8f", 0.1937, 0.4435, 0.9256]], "relaxed_in": "r²SCAN", "starting_structure": "a calculated one from the Alexandria database"}, "values": {"bulk_modulus_GPa": null, "shear_modulus_GPa": null, "young_modulus_GPa": null, "poisson_ratio": null, "elastically_stable": null, "elastic_constants_GPa": null, "density_g_per_cm3": 5.47}, "ground_state": {"method": "r²SCAN", "program": "dft", "energy_above_hull_meV_per_atom": 30, "magnetic_order": "none"}, "notes_on_the_results": {"notes": ["Two cells with opposite strains lie on average 0.06 meV per atom lower than they would if their stress were linear in the strain, so the stresses give no reliable elastic constants. That happens where the structure is a shallow saddle at 0 K, so that a small strain of either sign tips its atoms off their places.", "A linear fit to the stresses all the same gives, in GPa, C₁₁ = 205, C₁₂ = 92.9, C₁₃ = 77.1, C₂₂ = 289, C₂₃ = 104, C₃₃ = 257, C₄₄ = −18.0, C₅₅ = 85.4, C₆₆ = 23.2, C₁₅ = 63.8, C₂₅ = 11.0, C₃₅ = 3.2, C₄₆ = 74.6 (atoms relaxed under strains of about 1%, x along a and y in the plane of a and b). By those the crystal would be mechanically unstable, but such a fit can't show that it is. These numbers may be far off, and don't count as results."]}, "run_times": {"this_property": ["r²SCAN relaxation in a fixed cell for the elastic constants, 9 runs (16 atoms, 100 k-points): from 9 s (5 steps) to 31 s (6 steps) on 16 vCPUs (AMD EPYC), summing to 3.0 min."]}}